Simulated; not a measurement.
{"formula": "Ga2GeBr8", "space_group": "C2/m", "property": "relaxed structure and formation energy", "method": {"name": "r²SCAN+rVV10", "program": "dft", "known_error": "On crystals of molecules or chains in our tests, it missed measured formation enthalpies by 0.07 eV per atom and volumes by 3% on average. Its competing phases and elements may have used any of our builds. Put on one zero, their energies agreed within 0.13 meV per atom in nine of ten, but about one magnetic run in fifty ended in another state."}, "notes": ["The hull is built from a list of measured and predicted phases of these elements, in the same method. Most of those were relaxed by a learned potential and then loosely by DFT, which in a few left the potential's cell as it was.", "A label such as Br1 counts that element's sites, in the structure's order.", "The gap of a halide in r²SCAN+rVV10 is typically 25 to 35% too narrow, by our tests."], "structure": {"cell": {"a": 13.557, "b": 8.05, "c": 6.405, "beta": 93.86}, "sites": [["Ga", "4i", 0.1803, 0, 0.6264], ["Ge", "2a", 0, 0, 0], ["Br", "4i", 0.1777, 0, 0.2581], ["Br", "4i", 0.3423, 0, 0.7517], ["Br", "8j", 0.0905, 0.2304, 0.7455]], "relaxed_in": "r²SCAN+rVV10", "before_relaxation": {"source": "a calculated one, made by putting other elements into a structure from the Materials Project or the Crystallography Open Database and relaxing it with the learned potential PET-OMat", "space_group": "C2/m", "cell": {"a": 14.36, "b": 9.6, "c": 6.538, "beta": 94.33}, "sites": [["Ga", "4i", 0.177, 0, 0.635], ["Ge", "2a", 0, 0, 0], ["Br", "4i", 0.1694, 0, 0.2686], ["Br", "4i", 0.3324, 0, 0.7527], ["Br", "8j", 0.0921, 0.195, 0.7573]]}}, "values": {"formation_energy_eV_per_atom": -0.818, "energy_above_hull_meV_per_atom": 12, "cohesive_energy_eV_per_atom": 2.82, "band_gap_eV": 2.94, "gap_is_direct": false, "least_direct_gap_eV": 3.21, "density_g_per_cm3": 4.05, "volume_Å3_per_atom": 31.7, "magnetic_order": "none", "dimensions_of_bonding": 1, "is_polar": false, "nearest_neighbours_Å": {"Ga–Br": 2.29, "Ge–Br": 2.81}, "neighbours": {"Ga": "4 Br (1 at 2.29, 1 at 2.36 and 2 at 2.37 Å) [GaBr₄ tetrahedron, angles 103 to 113°]", "Ge": "6 Br (4 at 2.81 and 2 at 2.83 Å) [GeBr₆ octahedron, angles 83 to 97°]", "Br1": "1 Ga at 2.36 Å and 1 Ge at 2.83 Å (Ga–Br–Ge 123°)", "Br2": "1 Ga at 2.29 Å", "Br3": "1 Ga at 2.37 Å and 1 Ge at 2.81 Å (Ga–Br–Ge 86°)"}, "shortest_distances_of_other_pairs_Å": {"Ga–Ge": 3.53}, "lowest_mixture_of_other_formulas": [{"formula": "GaBr3", "space_group": "P2_1/c", "share_of_atoms": 0.727, "formation_energy_eV_per_atom": -0.912, "structure_is_from": "the Materials Project"}, {"formula": "GeBr2", "space_group": "P2_1/c", "share_of_atoms": 0.273, "formation_energy_eV_per_atom": -0.563, "structure_is_from": "the Materials Project"}], "energy_above_that_mixture_meV_per_atom": -1}, "notes_on_the_results": {"notes": ["DFT reaches this structure both by itself and after a learned potential has taken the relaxation's first steps. No distortion of lower symmetry was looked for, except any that an order of spins or orbitals brings, so the crystal may be unstable against one.", "Through its 4 Br, Ga shares an edge with 1 Ge, and a corner with 1 Ge. Through its 6 Br, Ge shares edges with 2 Ga, and corners with 2 Ga.", "The strongest bonds, judged by their lengths, form chains, and the shortest contact between those is Br–Br at 3.82 Å.", "The formation energy is relative to α-Ga, diamond Ge and solid Br₂.", "The crystal lies 12 meV per atom above another structure of this formula, one from Alexandria in space group C2/c. That structure has a formation energy of −0.830 eV per atom and 31.4 Å³ per atom, and is listed with 22 atoms in its primitive cell. On its own mesh of k-points, that structure's gap is 3.1 eV in r²SCAN+rVV10.", "No moments survive from a start with parallel spins.", "The band gap is indirect, from a point near k = (1, 0.25, −0.5) to a point near k = (0, 0, 0.27). The least direct gap lies at a point near k = (0.01, 0, −0.18). Here k is in the reciprocal axes of the conventional cell."]}, "run_times": {"relaxation_and_ground_state": ["The learned potential PET-MAD, first guess at the structure, which DFT may not use (11 atoms): 14 s on 4 vCPUs (AMD EPYC).", "r²SCAN+rVV10 single point, 2 runs (11 atoms, spin-polarised): 22 s (24 k-points) and 28 s (30 k-points) on 4 vCPUs (Intel Xeon).", "r²SCAN+rVV10 relaxation, 4 runs (11 atoms): from 11 s (18 k-points, 6 steps) to 17 s (30 k-points, 8 steps) on 16 vCPUs (Intel Xeon), summing to 51 s.", "r²SCAN+rVV10 single point with band energies, 2 runs (11 atoms, 30 k-points): 10 s (bands at 34 k-points) and 12 s (bands at 68 k-points) on 16 vCPUs (Intel Xeon).", "r²SCAN+rVV10 single point with band energies (11 atoms, 30 k-points, bands at 15 k-points): 17 s on 4 vCPUs (Intel Xeon).", "Together these used 25 vCPU-minutes."]}}